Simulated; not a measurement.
{"material": "amorphous SiO₂/largely crystalline HfO₂ with an oxide layer of 75% Bi and 25% La", "family": "dipole layers between amorphous silica and largely crystalline hafnia", "design": {"dopant": "La", "codopant": "Bi", "share": 75}, "added_cations_1e14_per_cm2": {"Bi": 5.44, "La": 1.81}, "method": "Learned potentials made this structure. NEP89 quenched the two films, and PET-MAD relaxed them, and then, with every mass set to 25 u, melted the middle of the stack at 5000 K, held it at 3200 K for 4.5 ps, cooled it to 1400 K in 9 ps and then to 100 K, and relaxed it. r²SCAN at 500 eV (PAW, Γ point, dipole correction) then relaxed it for up to 12 steps, towards 0.12 eV/Å. Atoms tagged 0 stayed where the potentials put them, and those tagged 2 moved as one body. The undoped stacks' and crystalline oxides' values were calculated beforehand in the DFT code, with the same PAW files. A threshold shift is the vacuum step of a blank, which is the same stack with a layer of HfO₂, less this stack's.", "check_against_measurements": "This method missed its check: for six elements, differences between mean shifts were 0.32 V off, where 0.25 was allowed and predicting no change gives 0.44. That supports a large change's direction, and not its size. The other quantities are unchecked. No measured shift was compared for Bi.", "limits": "There is no silicon channel, gate metal or fixed charge, and the layer was put at the interface by hand. The potentials have no explicit long-range electrostatics. PET-MAD's energies favour large dipoles more than r²SCAN's do, so it probably exaggerates differences between layers. The slab's free faces can set its gap. The melt's height is fixed by an assumed volume for each oxide, which the added thickness mostly repeats.", "note": "This is one small glass. Its step scatters from glass to glass by 0.6 to 1.2 V, depending on the layer, so only the mean of many is a prediction. A state's shares are as the DFT code divides it among the atoms, and another division would give other shares.", "zero_of_the_shifts": "The blank only adds HfO₂ to HfO₂, which should shift nothing, yet its vacuum step lies 0.26 ± 0.05 V from that of the stack with no layer, for an unknown cause. So the zero of these shifts is unsure by about that much, and those from the blank were mostly more negative than the measured ones.", "threshold_shift_of_all_cells_V": {"mean": -0.705, "standard_error": 0.06, "cells": 126, "mean_from_the_stack_with_no_layer": -0.448}, "r2SCAN": {"vacuum_step_hafnia_less_silica_eV": -1.053, "slab_gap_eV": 3.26, "highest_filled_state_shares": {"O": 0.94, "Si": 0.0, "Hf": 0.04, "Bi": 0.01, "La": 0.0}, "lowest_empty_state_shares": {"O": 0.41, "Si": 0.02, "Hf": 0.05, "Bi": 0.51, "La": 0.01}, "threshold_shift_V": -0.237, "largest_force_left_eV_per_angstrom": 0.07, "dopants": {"Bi": {"effective_coordination_number": 3.76, "oxygen_bond_angstrom": 2.217, "share_of_its_oxygens_on_Si": 0.33, "share_of_its_oxygens_on_Hf": 0.67}, "La": {"effective_coordination_number": 4.67, "oxygen_bond_angstrom": 2.407, "share_of_its_oxygens_on_Si": 0.4, "share_of_its_oxygens_on_Hf": 0.6}}, "Si_O_Si_bridges": 44, "oxygens_on_one_Si": 9, "O_O_bonds": 0}, "structure_from_the_learned_potentials": {"cell_angstrom": [10.5, 10.5, 30.0], "elements": "O Si O Si O O O Si Si Si Si O O O O O O O Si O O O O O O O O Si Si O O O Si Si Si Si O O O O O Si O Si Si O O Si O O O Si Si Si O O Si O O O O O O O O O O Si Si O O Si O O O Hf Hf O O O O Hf Hf O O Hf O O O Hf Hf O Hf O O O O O O Hf Hf Hf O Hf Hf O O O O O O O O O Hf Hf Hf O O O O Hf Hf O O O Hf O O Hf O Hf Hf O Hf O O O O Hf O O O O O Bi O Bi Bi O La O O O O O O Bi O Bi O O Bi La", "tags": "00011100100010000111001100100010110000110000111000011111110011111011111012211122112222122111112111222211121111111112222122222211112121212212222211111111111111111111", "positions_angstrom": [[5.39, 8.342, 6.028], [2.246, 3.444, 6.112], [2.34, 6.485, 8.096], [3.568, 8.85, 11.142], [9.036, 5.339, 10.756], [2.171, 8.965, 14.94], [1.194, 2.421, 5.394], [0.856, 8.887, 6.611], [7.683, 4.556, 10.32], [4.861, 2.137, 6.727], [2.404, 6.354, 6.467], [0.125, 1.775, 7.72], [9.222, 9.886, 11.011], [1.341, 10.381, 6.173], [5.27, 7.155, 8.344], [6.27, 3.005, 6.739], [5.158, 4.375, 8.587], [1.503, 1.692, 9.877], [1.959, 0.996, 11.29], [6.088, 8.7, 15.627], [3.773, 2.955, 5.82], [7.704, 4.504, 8.622], [5.58, 2.48, 10.384], [1.997, 6.519, 14.282], [3.962, 6.274, 6.098], [1.108, 8.76, 8.208], [2.558, 7.988, 10.238], [6.443, 4.4, 7.591], [5.823, 9.786, 6.642], [7.312, 9.922, 6.053], [7.193, 0.559, 10.035], [1.628, 7.661, 5.872], [5.66, 1.972, 13.49], [3.373, 3.495, 12.072], [0.986, 2.712, 8.7], [5.941, 8.342, 9.199], [6.418, 5.698, 6.599], [5.719, 9.681, 8.271], [3.418, 3.71, 10.431], [9.231, 9.393, 13.611], [4.353, 1.982, 8.278], [0.433, 1.247, 6.216], [5.031, 0.62, 6.168], [8.786, 10.09, 6.606], [9.757, 0.02, 12.483], [5.078, 8.538, 10.587], [3.479, 8.288, 12.69], [1.553, 7.498, 9.11], [9.752, 8.802, 6.343], [9.444, 0.815, 5.754], [1.853, 4.984, 5.777], [1.362, 5.211, 13.375], [0.099, 5.139, 10.376], [2.104, 8.027, 13.617], [3.179, 10.426, 11.031], [1.169, 3.924, 14.406], [6.907, 1.825, 10.935], [2.98, 4.836, 12.857], [0.121, 3.906, 9.347], [8.699, 10.322, 8.221], [7.517, 8.41, 9.62], [6.63, 2.884, 14.475], [2.437, 2.192, 12.27], [0.374, 6.618, 9.751], [0.833, 0.188, 12.103], [2.088, 3.343, 7.711], [0.922, 4.907, 11.716], [8.241, 9.903, 9.714], [4.531, 3.143, 9.402], [7.989, 3.032, 10.864], [6.564, 5.308, 11.234], [5.295, 6.881, 6.742], [3.712, 0.195, 20.325], [7.782, 0.552, 24.601], [7.454, 9.302, 22.788], [4.681, 6.08, 20.382], [5.706, 6.908, 16.809], [0.033, 9.28, 19.308], [10.222, 0.557, 24.55], [4.925, 9.308, 22.592], [4.773, 0.846, 14.179], [7.141, 0.495, 18.075], [1.091, 4.052, 23.077], [2.531, 4.051, 24.603], [4.972, 7.556, 24.55], [8.927, 5.802, 24.177], [6.438, 2.274, 18.954], [7.782, 4.052, 24.606], [2.204, 2.302, 22.789], [5.312, 9.308, 20.309], [1.897, 8.011, 16.763], [5.721, 5.923, 18.622], [5.751, 3.338, 16.224], [0.966, 6.852, 18.179], [2.532, 0.551, 24.603], [6.341, 0.501, 20.953], [8.26, 10.388, 16.459], [1.286, 2.224, 18.322], [7.454, 2.303, 22.79], [3.676, 5.801, 24.178], [3.677, 9.3, 24.177], [6.341, 4.053, 23.078], [5.641, 5.472, 15.412], [5.181, 2.194, 20.478], [9.373, 7.808, 18.317], [2.204, 9.302, 22.788], [9.009, 1.293, 18.777], [0.877, 4.014, 20.845], [1.221, 7.66, 20.973], [7.995, 9.209, 19.182], [10.114, 8.321, 16.426], [2.884, 5.558, 19.819], [3.744, 8.021, 20.102], [1.108, 0.528, 20.898], [1.756, 2.348, 20.207], [1.09, 0.552, 23.078], [8.928, 2.302, 24.178], [10.222, 4.057, 24.547], [10.176, 2.309, 22.593], [7.789, 7.36, 17.026], [7.782, 7.552, 24.602], [1.092, 7.552, 23.075], [8.927, 9.302, 24.177], [2.531, 7.55, 24.601], [10.176, 9.311, 22.591], [10.175, 5.811, 22.592], [2.141, 9.334, 20.001], [5.928, 4.131, 20.876], [3.734, 3.232, 16.318], [0.961, 5.953, 20.053], [2.204, 5.801, 22.788], [8.258, 8.673, 15.438], [6.341, 7.552, 23.077], [10.368, 2.509, 16.097], [6.341, 0.551, 23.076], [7.382, 4.039, 17.035], [7.454, 5.801, 22.791], [10.223, 7.557, 24.548], [6.112, 7.526, 20.96], [3.677, 2.301, 24.179], [4.926, 2.308, 22.594], [4.972, 4.056, 24.55], [4.972, 0.554, 24.549], [4.925, 5.811, 22.593], [7.613, 7.134, 13.917], [5.839, 6.137, 13.239], [10.138, 5.662, 13.647], [1.747, 3.816, 16.536], [9.396, 7.29, 12.459], [3.781, 7.378, 16.807], [7.669, 4.405, 19.158], [9.381, 6.117, 19.414], [5.924, 1.316, 16.621], [5.589, 9.723, 18.352], [4.804, 3.159, 12.774], [3.53, 2.944, 19.85], [2.244, 9.484, 17.979], [9.199, 10.365, 20.591], [0.88, 8.076, 12.59], [4.575, 10.247, 15.991], [9.314, 1.465, 13.008], [6.65, 1.283, 12.421], [10.477, 0.752, 17.284], [9.278, 3.289, 14.249]]}, "structure_after_r2SCAN": {"cell_angstrom": [10.5, 10.5, 30.0], "elements": "O Si O Si O O O Si Si Si Si O O O O O O O Si O O O O O O O O Si Si O O O Si Si Si Si O O O O O Si O Si Si O O Si O O O Si Si Si O O Si O O O O O O O O O O Si Si O O Si O O O Hf Hf O O O O Hf Hf O O Hf O O O Hf Hf O Hf O O O O O O Hf Hf Hf O Hf Hf O O O O O O O O O Hf Hf Hf O O O O Hf Hf O O O Hf O O Hf O Hf Hf O Hf O O O O Hf O O O O O Bi O Bi Bi O La O O O O O O Bi O Bi O O Bi La", "tags": "00011100100010000111001100100010110000110000111000011111110011111011111012211122112222122111112111222211121111111112222122222211112121212212222211111111111111111111", "positions_angstrom": [[5.39, 8.342, 6.028], [2.246, 3.444, 6.112], [2.34, 6.485, 8.096], [3.582, 8.899, 11.088], [9.028, 5.325, 10.731], [2.022, 9.116, 14.681], [1.194, 2.421, 5.394], [0.856, 8.887, 6.611], [7.685, 4.526, 10.3], [4.861, 2.137, 6.727], [2.404, 6.354, 6.467], [0.125, 1.775, 7.72], [9.212, 10.008, 10.956], [1.341, 10.381, 6.173], [5.27, 7.155, 8.344], [6.27, 3.005, 6.739], [5.158, 4.375, 8.587], [1.514, 1.702, 9.863], [1.959, 1.036, 11.287], [6.014, 8.603, 15.244], [3.773, 2.955, 5.82], [7.704, 4.504, 8.622], [5.56, 2.515, 10.371], [1.912, 6.654, 14.212], [3.962, 6.274, 6.098], [1.108, 8.76, 8.208], [2.616, 8.01, 10.168], [6.443, 4.4, 7.591], [5.823, 9.786, 6.642], [7.312, 9.922, 6.053], [7.127, 0.572, 9.959], [1.628, 7.661, 5.872], [5.561, 1.977, 13.376], [3.325, 3.571, 12.044], [0.986, 2.712, 8.7], [5.941, 8.342, 9.199], [6.418, 5.698, 6.599], [5.719, 9.681, 8.271], [3.383, 3.752, 10.394], [9.239, 9.387, 13.46], [4.353, 1.982, 8.278], [0.433, 1.247, 6.216], [5.031, 0.62, 6.168], [8.786, 10.09, 6.606], [9.734, 0.118, 12.444], [5.102, 8.566, 10.588], [3.483, 8.322, 12.62], [1.553, 7.498, 9.11], [9.752, 8.802, 6.343], [9.444, 0.815, 5.754], [1.853, 4.984, 5.777], [1.294, 5.299, 13.313], [0.09, 5.136, 10.357], [2.036, 8.113, 13.416], [3.176, 10.467, 11.003], [1.099, 4.05, 14.368], [6.876, 1.821, 10.892], [2.943, 4.927, 12.828], [0.121, 3.906, 9.347], [8.699, 10.322, 8.221], [7.518, 8.42, 9.624], [6.558, 2.804, 14.378], [2.412, 2.253, 12.251], [0.368, 6.622, 9.745], [0.82, 0.24, 12.089], [2.088, 3.343, 7.711], [0.915, 4.882, 11.681], [8.207, 9.936, 9.696], [4.505, 3.156, 9.393], [7.988, 3.003, 10.824], [6.549, 5.279, 11.17], [5.295, 6.881, 6.742], [3.672, 0.235, 19.868], [7.808, 0.517, 24.108], [7.48, 9.267, 22.295], [4.703, 6.044, 19.913], [5.654, 6.879, 16.472], [0.0, 9.278, 18.894], [10.249, 0.522, 24.058], [4.952, 9.273, 22.099], [4.568, 0.853, 13.911], [7.116, 0.412, 17.694], [1.118, 4.017, 22.584], [2.557, 4.016, 24.11], [4.998, 7.521, 24.057], [8.954, 5.767, 23.684], [6.305, 2.393, 18.28], [7.808, 4.017, 24.112], [2.231, 2.267, 22.296], [5.29, 9.275, 19.861], [1.827, 7.881, 16.346], [5.722, 5.726, 18.18], [5.802, 3.205, 16.191], [0.902, 6.751, 17.775], [2.558, 0.516, 24.11], [6.374, 0.519, 20.377], [8.208, 10.328, 16.129], [1.425, 1.987, 17.961], [7.48, 2.268, 22.297], [3.703, 5.766, 23.685], [3.704, 9.265, 23.684], [6.368, 4.018, 22.585], [5.687, 5.422, 15.138], [5.231, 2.238, 19.979], [9.342, 7.765, 17.974], [2.23, 9.267, 22.296], [8.96, 1.297, 18.382], [0.953, 3.919, 20.361], [1.221, 7.624, 20.5], [7.976, 9.197, 18.828], [10.045, 8.246, 16.098], [2.9, 5.564, 19.357], [3.745, 7.997, 19.666], [1.103, 0.463, 20.457], [1.897, 2.236, 19.826], [1.117, 0.517, 22.584], [8.954, 2.267, 23.686], [10.249, 4.022, 24.054], [10.203, 2.274, 22.1], [7.723, 7.318, 16.768], [7.809, 7.517, 24.109], [1.118, 7.517, 22.582], [8.953, 9.267, 23.684], [2.558, 7.515, 24.108], [10.202, 9.276, 22.098], [10.202, 5.776, 22.099], [2.116, 9.292, 19.538], [6.054, 4.075, 20.424], [3.796, 3.217, 16.09], [0.982, 5.883, 19.644], [2.23, 5.766, 22.295], [8.188, 8.589, 15.137], [6.368, 7.517, 22.584], [10.386, 2.552, 15.96], [6.367, 0.516, 22.583], [7.664, 3.961, 16.538], [7.481, 5.766, 22.298], [10.249, 7.522, 24.055], [6.125, 7.497, 20.464], [3.703, 2.266, 23.686], [4.953, 2.273, 22.101], [4.998, 4.021, 24.057], [4.999, 0.518, 24.056], [4.952, 5.776, 22.1], [7.592, 7.117, 13.648], [5.742, 6.178, 13.051], [10.101, 5.798, 13.516], [1.817, 3.782, 16.406], [9.363, 7.354, 12.229], [3.722, 7.3, 16.457], [7.834, 4.364, 18.707], [9.376, 6.063, 19.074], [5.874, 1.142, 16.246], [5.574, 9.588, 17.91], [4.777, 3.242, 12.698], [3.597, 3.018, 19.407], [2.201, 9.388, 17.552], [9.194, 10.398, 20.173], [0.9, 8.054, 12.31], [4.472, 10.141, 15.649], [9.268, 1.518, 13.036], [6.58, 1.254, 12.351], [10.472, 0.681, 16.898], [9.113, 3.437, 14.308]]}, "run_times": ["melt and quench of 2 cells with the learned potential PET-MAD, 64 runs (164 atoms): 2,636 to 8,797 s each on 4 vCPUs (AMD EPYC, Intel Xeon).", "r²SCAN relaxation, 127 runs (164 atoms): 116 to 1,249 s each on 16 vCPUs (AMD EPYC, Intel Xeon).", "HSE06 single point, 4 runs (164 atoms): 659 to 1,110 s each on 16 vCPUs (Intel Xeon)."]}